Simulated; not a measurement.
{"formula": "UNp2TaN4", "space_group": "P2/m", "property": "relaxed structure and formation energy", "method": {"name": "r²SCAN", "program": "dft", "known_error": "On compounds of Pa to Cm in our tests, with or without rVV10, it missed over 50 measured formation enthalpies by 0.07 to 0.08 eV per atom and 147 volumes by 2.2% on average."}, "notes": ["A learned potential took the relaxation's first steps, and DFT finished it. No distortion of lower symmetry was looked for, except any that an order of spins or orbitals brings, so the crystal may be unstable against one.", "The values with spin–orbit coupling rest on a further run, with no atom moved and the spins started along c. All the others leave it out. With Pa to Cm we haven't tested the coupling's effect on the formation energy against measurement, and it can differ much between functionals and between programs.", "The hull is built from a list of measured and predicted phases of these elements, in the same method. Most of those were relaxed by a learned potential and then loosely by DFT, which in a few left the potential's cell as it was.", "In our tests the cohesive energies of 22 transition metals missed by 0.4 eV per atom on average, and a compound carries its elements' errors in proportion.", "In our tests the cohesive energies of Th to Cm missed by up to 1 eV per atom.", "The states at the Fermi level are averaged over about 0.1 eV.", "A label such as Np1 counts that element's sites, in the structure's order.", "Our list of phases has no other structure of this formula, so none was compared.", "A partly filled 5f shell has several states in r²SCAN, and a calculation can end in one that is up to 0.1 eV per atom above the lowest, with another gap and another ranking of the magnetic orders. In our tests, r²SCAN's volumes for metals with moments on uranium, plutonium or americium ran from 6% too small to 15% too large. In our tests against measurement, r²SCAN bound U₂N₃ too strongly, by 0.12 to 0.15 eV per atom, though it had UN's formation energy right.", "The moments on uranium and neptunium are the spins alone, without the orbital moment, which opposes the spin and is usually as large or larger. The real moments on uranium and neptunium, and their order, may be quite different, and in many such metals they vanish.", "Uranium and neptunium have no stable isotopes, so this crystal is radioactive.", "DFT can miss strong correlation in the 5f bands of uranium and neptunium, so the real states at the Fermi level may be quite different.", "r²SCAN can give a metal moments that are too large, or that the real one lacks, and can choose the wrong order."], "caution": "Some of these results are doubtful; see the notes after them.", "structure": {"cell": {"a": 5.807, "b": 3.334, "c": 5.871, "beta": 108.6}, "sites": [["U", "1a", 0, 0, 0], ["Np", "1f", 0, 0.5, 0.5], ["Np", "1g", 0.5, 0, 0.5], ["Ta", "1e", 0.5, 0.5, 0], ["N", "2m", 0.2766, 0, 0.7849], ["N", "2n", 0.2595, 0.5, 0.2225]], "relaxed_in": "r²SCAN", "before_relaxation": {"source": "a calculated one from the Alexandria database", "space_group": "P2/m", "cell": {"a": 5.791, "b": 3.34, "c": 5.803, "beta": 108.79}, "sites": [["U", "1a", 0, 0, 0], ["Np", "1f", 0, 0.5, 0.5], ["Np", "1g", 0.5, 0, 0.5], ["Ta", "1e", 0.5, 0.5, 0], ["N", "2m", 0.2732, 0, 0.7767], ["N", "2n", 0.2624, 0.5, 0.2326]]}}, "values": {"formation_energy_eV_per_atom": -1.505, "energy_above_hull_meV_per_atom": 25, "cohesive_energy_eV_per_atom": 6.67, "band_gap_eV": 0.0, "states_at_fermi_level_per_eV_per_atom": 0.55, "unenhanced_sommerfeld_coefficient_mJ_per_K2_per_mol_of_atoms": 1.3, "density_g_per_cm3": 14.63, "volume_Å3_per_atom": 13.47, "magnetic_order": "ferrimagnetic", "kind_of_order_is_decided_in_this_method": false, "net_moment_μB_per_formula_unit": 6.03, "formation_energy_with_spin_orbit_eV_per_atom": -1.518, "band_gap_with_spin_orbit_eV": 0.0, "states_at_fermi_level_with_spin_orbit_per_eV_per_atom": 0.6, "dimensions_of_bonding": 3, "is_polar": false, "nearest_neighbours_Å": {"Ta–N": 2.2, "U–N": 2.34, "Np–N": 2.42}, "neighbours": {"U": "6 N (2 at 2.34 and 4 at 2.35 Å), 2 U at 3.33 Å, 4 Ta at 3.35 Å and 6 Np (4 at 3.38 and 2 at 3.41 Å) [UN₆ octahedron, angles 83 to 97°]", "Np1": "6 N (4 at 2.54 and 2 at 2.55 Å), 6 Np (2 at 3.33 and 4 at 3.35 Å), 4 U at 3.38 Å and 2 Ta at 3.41 Å [NpN₆ octahedron, angles 82 to 98°]", "Np2": "6 N (2 at 2.42 and 4 at 2.44 Å), 6 Np (2 at 3.33 and 4 at 3.35 Å), 4 Ta at 3.38 Å and 2 U at 3.41 Å [NpN₆ octahedron, angles 82 to 98°]", "Ta": "6 N (2 at 2.20 and 4 at 2.24 Å), 2 Ta at 3.33 Å, 4 U at 3.35 Å and 6 Np (4 at 3.38 and 2 at 3.41 Å) [TaN₆ octahedron, angles 84 to 96°]", "N1": "2 Ta at 2.24 Å, 1 U at 2.34 Å and 3 Np (1 at 2.42 and 2 at 2.54 Å)", "N2": "1 Ta at 2.20 Å, 2 U at 2.35 Å and 3 Np (2 at 2.44 and 1 at 2.55 Å)"}, "lowest_mixture_of_other_formulas": [{"formula": "UNpN2", "space_group": "R-3m", "share_of_atoms": 0.5, "formation_energy_eV_per_atom": -1.55, "structure_is_by_analogy": true}, {"formula": "NpTaN2", "space_group": "Pnma", "share_of_atoms": 0.5, "formation_energy_eV_per_atom": -1.508, "structure_is_by_analogy": true}], "energy_above_that_mixture_meV_per_atom": 25}, "notes_on_the_results": {"notes": ["Through its 6 N, U shares edges with 2 U, 6 Np and 4 Ta, and corners with 6 Np. Through its 6 N, Np1 shares edges with 4 U, 6 Np and 2 Ta, and corners with 6 Ta. Through its 6 N, Np2 shares edges with 2 U, 6 Np and 4 Ta, and corners with 6 U. Through its 6 N, Ta shares edges with 4 U, 6 Np and 2 Ta, and corners with 6 Np.", "The formation energy is relative to α-U, α-Np, bcc Ta and N₂ molecules.", "The magnetic order is undecided, since the lowest states are too close to rank with confidence."]}, "run_times": {"relaxation_and_ground_state": ["The learned potential PET-OMat, first guess at the structure, which DFT may not use (8 atoms): 9 s on 4 vCPUs (AMD EPYC).", "r²SCAN single point, 9 runs (8 atoms, spin-polarised): from 57 s (96 k-points) to 3.1 min (324 k-points, light settings) on 4 vCPUs (Intel Xeon), summing to 21 min.", "r²SCAN single point, 19 runs (spin-polarised): from 25 s (16 atoms, 162 k-points, light settings) to 11 min (32 atoms, 81 k-points, light settings) on 16 vCPUs, summing to 50 min.", "r²SCAN relaxation, with its SCF unconverged (8 atoms, 384 k-points, spin-polarised, 1 step): 3.6 min on 16 vCPUs (Intel Xeon).", "r²SCAN relaxation, 4 runs (spin-polarised): from 3.2 min (8 atoms, 336 k-points, 6 steps) to 9.3 min (16 atoms, 192 k-points, 9 steps) on 16 vCPUs, summing to 22 min.", "r²SCAN single point with band energies (8 atoms, 864 k-points, bands at 570 k-points, spin-polarised): 2.6 min on 16 vCPUs (Intel Xeon).", "r²SCAN single point with density of states (8 atoms, 180 k-points, 1,440-point k-mesh for the density of states, spin-polarised): 67 s on 16 vCPUs (Intel Xeon).", "r²SCAN+SOC single point with density of states (8 atoms, 180 k-points, 1,440-point k-mesh for the density of states): 12 min on 16 vCPUs (Intel Xeon).", "Together these used 26 vCPU-hours."]}}